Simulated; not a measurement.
{"step": "Al(CH3)Cl2* → AlCl2* + CH3*", "face": "W(110)", "about": "Part of a network of reactions for the thermal atomic layer deposition of W on itself. The slab was cut from the crystal at rev-vdW-DF2's lattice (a = 3.172 Å), and is 6.7 Å thick, with its lowest 50% of atoms held. In rev-vdW-DF2's tests of this slab with Cl, CO and an adatom, a finer k-mesh than the energies' moved an energy of adsorption by up to 0.04 eV (2.1%), a wider cell (where the site was the same) by 0.010 eV (0.5%), and more held layers by 0.02 eV (0.8%), where the percentages are of those energies' mean size.", "method": "Plane-wave PAW DFT in our DFT code. rev-vdW-DF2 made the structures and vibrations, from starts that learned potentials proposed, and r²SCAN+rVV10, optB88-vdW and RPBE are single points on those structures. optB88-vdW is close kin to rev-vdW-DF2, so their agreement shows little, and RPBE has no dispersion, so it binds large fragments too weakly. A star marks what is adsorbed. Each fragment is alone in its cell on a clean face, where a film that grows is crowded and rough. Energies are electronic, with no zero-point energy unless they say so. The slab is W64, with its lowest 32 atoms held, in a cell of 1.14 nm² by 25 Å, with a dipole correction. Its k-mesh is 3×3 for structures and 3×3 for energies, which are extrapolated from a Gaussian smearing of 0.2 eV. Each energy had a search for lower electronic states. rev-vdW-DF2's also tested for a magnet, and the other methods have spin only where it found one. Wavenumbers are with the slab held still, so by the reduced mass the stretch of a bond to one of its atoms is too low, by up to about half where that atom is much the lighter. Reactants and products are each at their lowest found, and apart, from runs that aren't among those timed here. Free molecules and solids were relaxed in rev-vdW-DF2 too, in cells and meshes of their own, and each method has one cutoff for them and the slab. Atoms count as bonded within 1.22 times the sum of their covalent radii plus 0.1 Å, and hollows of different stacking aren't told apart.", "search": "The learned potential PET-MAD began 18 scans and 40 guesses with the bonds half made, and refined the lowest, which it also tried at 24 other places. Another learned potential climbed from 32 copies of the lowest tops. A second search began from a low pose of Al(CH3)Cl2* that DFT had relaxed, and DFT also tried pulling that apart. DFT tried 2 of the lowest paths, and a lower one may exist. Moves between sites and conformers are taken to be faster than the step. One calculator jumped between all these structures, which is the likely cause of any warning on its trajectory's energy.", "known_errors": ["Against 15 barriers of small molecules on Ru, Rh, Ir and NiAl, derived from measurements (three are those of functionals that match molecular beams, one of them RPBE), the mean absolute error was 0.41 eV (46% of the mean size) in rev-vdW-DF2, 0.50 (55%) in r²SCAN+rVV10, 0.35 (39%) in optB88-vdW and 0.16 (18%) in RPBE. On average rev-vdW-DF2 put the 7 from the gas 0.56 eV (77%) too low, the 5 splittings on the surface 0.29 eV (31%) too low and the 3 recombinations 0.28 eV (22%) too high. In rev-vdW-DF2, 29 differences between them of over 0.2 eV (0.87 on average) were 58% off, and 86% had the right sign. So rev-vdW-DF2 missed our pass mark (0.2 eV and 25%, with differences under 50% off and 85% right in sign). RPBE met it. Trends between faces are barely tested. No measured case had a halogen, a precursor or a large ligand, or was on Mo or a silicide.", "In all 26 whole reactions that were checked against tabulated enthalpies (of metal halides, carbonyls and RuO₄), all four methods put the way from the gaseous precursor to the film too far uphill, by a mean 1.6 to 1.9 eV a molecule (47% to 57% of the mean size). Their spread doesn't show this error, and how it's shared among the steps is unknown.", "A random 162 steps were searched again on PET-MAD alone, about three times as hard and from another seed. In rev-vdW-DF2 its top was over 0.1 eV lower (about 14% of a typical barrier) in 24, and that much higher in 11. Only 10 of the lower ones were converged saddles that lead to the products, and those were at most 0.5 eV lower.", "As a test of the program alone, VASP made r²SCAN+rVV10 single points on the same structures for 1099 steps of smaller fragments without spin. Its barriers differed from our DFT code's by a mean 0.004 eV (0.6% of their mean size), and by at most 0.03."], "outcome": "On the lowest proposed path DFT found no saddle, and its start relaxed straight to the products. The top is no stationary point: DFT relaxed it with its reacting coordinates held where PET-MAD's path was highest, and with springs on any other bond within the adsorbate that was about to part.", "top_above_the_reactants_eV": {"r²SCAN+rVV10": 0.26, "optB88-vdW": 0.41, "RPBE": 0.43}, "top_above_the_free_molecule_eV": {"rev-vdW-DF2": -2.08, "r²SCAN+rVV10": -2.41, "optB88-vdW": -1.95, "RPBE": -0.91, "range": "1.50 eV, 82% of their mean size (0.46 eV without RPBE)", "signs": "agree"}, "reaction_energy_eV": {"rev-vdW-DF2": -0.13, "r²SCAN+rVV10": -0.25, "optB88-vdW": 0.03, "RPBE": 0.19, "range": "0.44 eV, 293% of their mean size (0.28 eV without RPBE)", "signs": "differ, but only by RPBE's"}, "rates": {"about": "By transition-state theory, at kT/h over the highest in free energy of the top and the two sides, with no tunnelling, diffusion or count of equivalent paths. Where two fragments meet, a constant is per site, and is to be multiplied by both coverages. The adsorbate's atoms vibrate harmonically on a rigid slab, with imaginary modes and those under 50 cm⁻¹ raised to that, which understates the entropy of what is loosely bound.", "°C": [200, 300, 400], "forward": {"rev-vdW-DF2_zero_point_change_to_the_top_eV": -0.05, "rev-vdW-DF2_prefactor_over_the_top_at_300_°C_per_s": "8.2e+11", "log10_rate_constant_per_s": {"rev-vdW-DF2": [9.1, 9.6, 9.9], "r²SCAN+rVV10": [9.7, 10.1, 10.3], "optB88-vdW": [8.1, 8.7, 9.2], "RPBE": [7.9, 8.6, 9.1], "range": [1.8, 1.5, 1.2], "range_without_RPBE": [1.6, 1.4, 1.1]}}, "backward": {"rev-vdW-DF2_zero_point_change_to_the_top_eV": 0.01, "rev-vdW-DF2_prefactor_over_the_top_at_300_°C_per_s": "1.4e+13", "log10_rate_constant_per_s": {"rev-vdW-DF2": [8.3, 9.2, 9.8], "r²SCAN+rVV10": [7.7, 8.7, 9.3], "optB88-vdW": [8.9, 9.7, 10.2], "RPBE": [10.5, 10.9, 11.3], "range": [2.8, 2.2, 2.0], "range_without_RPBE": [1.2, 1.0, 0.9]}}, "from_the_gas": {"about": "Of an ideal gas that is trapped at every collision, and then either leaves or takes this step, on 15 sites a nm².", "collisions_per_site_and_s_at_10_Pa": [7600.0, 6900.0, 6400.0], "log10_chance_per_collision": {"rev-vdW-DF2": [0.0, 0.0, 0.0], "r²SCAN+rVV10": [0.0, 0.0, 0.0], "optB88-vdW": [0.0, 0.0, 0.0], "RPBE": [0.0, 0.0, 0.0], "range": [0.0, 0.0, 0.0], "range_without_RPBE": [0.0, 0.0, 0.0]}}}, "in_rev-vdW-DF2": {"apart": {"Al(CH3)Cl2*": "Al to 3 W; Cl to 1 W (×2)", "AlCl2*": "Al to 3 W; Cl to 1 W (×2)", "CH3*": "C to 3 W"}, "along_the_path": {"top": {"eV_against_the_top_on_the_structures_mesh": 0.0, "parting_Al1–C2_Å": 2.91, "bonded": "Al to 4 W; C to 2 W; H to 1 W; Cl to 1 W"}, "after": {"eV_against_the_top_on_the_structures_mesh": -0.46, "parting_Al1–C2_Å": 3.56, "bonded": "Al to 4 W; C to 3 W; H to 1 W; Cl to 1 W"}}, "at_the_top": {"bonds_to_the_slab_Å": {"Al1–W(s)": [2.66, 2.7, 2.96, 3.09], "C2–W(s)": [2.33, 2.42], "H4–W(s)": [2.02], "Cl7–W(s)": [2.54]}, "own_bonds_Å": {"C2–H3": 1.11, "C2–H4": 1.16, "C2–H5": 1.11, "Al1–Cl6": 2.12, "Al1–Cl7": 2.37}, "bader_charge_e": -0.33, "bader_charges_e": {"Al1": 1.65, "C2": -0.48, "H3": 0.01, "H4": -0.04, "H5": 0.04, "Cl6": -0.8, "Cl7": -0.71}, "work_function_eV": {"clean": 5.02, "with_it": 5.28}, "d_band_centre_of_the_bonded_atoms_when_clean_eV": 0.0, "largest_move_of_a_slab_atom_Å": 0.1, "wavenumbers_cm-1": "125i 39 56 84 112 152 167 197 223 254 275 399 516 638 735 1208 1341 1437 2366 2850 2911", "structure_Å": "Al1 0.00 0.00 2.11; C2 0.98 2.74 1.95; H3 2.00 2.97 2.32; H4 0.44 3.76 2.03; H5 0.47 2.27 2.81; Cl6 0.81 -0.41 4.03; Cl7 -1.92 1.30 2.63; W(s) 1.93 -1.26 0.05; W(s) 1.07 1.38 0.06; W(s) -0.83 -1.34 -0.03; W(s) -1.75 1.28 0.09; W(s) 0.09 3.92 0.04"}}, "notes": ["Another path has a saddle in rev-vdW-DF2, at +0.15 eV from this top.", "No barrier was sought between the gas and its adsorbed state."], "doubts": ["Some of these results are doubtful; see the notes after them."], "notes_on_the_results": {"doubts": ["AlCl2* has a pose 0.23 eV lower in rev-vdW-DF2 that counts as broken, though its Al–Cl distance is only 3.06 Å, so its energy depends on where a bond is taken to end."]}, "run_times": ["a search for a fragment's poses with the learned potential PET-MAD (71 atoms): 299 s on 16 vCPUs (Intel Xeon).", "a search for a step's saddles with the learned potential PET-MAD, 2 runs (71 atoms): 1,723 to 3,802 s each on 16 vCPUs (Intel Xeon).", "rev-vdW-DF2 search for a saddle and its ends in our DFT code, with the learned potential PET-MAD choosing the steps, 4 runs (71 atoms): 583 to 7,720 s each on 16 vCPUs (AMD EPYC, Intel Xeon).", "rev-vdW-DF2 relaxation of a slab in our DFT code (64 atoms): 78 s on 16 vCPUs (Intel Xeon).", "rev-vdW-DF2 single point on a slab in our DFT code, with a search for lower electronic states, 3 runs (64 to 71 atoms): 122 to 472 s each on 16 vCPUs (AMD EPYC, Intel Xeon).", "r²SCAN+rVV10 single point on a slab in our DFT code, with a search for lower electronic states, 2 runs (64 to 71 atoms): 151 to 424 s each on 16 vCPUs (AMD EPYC, Intel Xeon).", "optB88-vdW single point on a slab in our DFT code, with a search for lower electronic states, 2 runs (64 to 71 atoms): 45 to 68 s each on 16 vCPUs (AMD EPYC, Intel Xeon).", "RPBE single point on a slab in our DFT code, with a search for lower electronic states, 2 runs (64 to 71 atoms): 29 to 86 s each on 16 vCPUs (AMD EPYC).", "searches for saddles and their ends with a learned potential, and not DFT (71 atoms): 24 s on one shared H100.", "rev-vdW-DF2 force constants of an adsorbate by finite differences in our DFT code, 2 runs (71 atoms): 729 to 793 s each on 16 vCPUs (AMD EPYC, Intel Xeon)."]}